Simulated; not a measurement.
{"formula": "Li2Ba4Cd3As6", "space_group": "Cmcm", "property": "band gap", "method": {"name": "HSE06, without phonons or spin–orbit coupling, but for the values that name the coupling", "program": "dft", "known_error": "In our tests on 27 semiconductors to which it gave under 1 eV, HSE06 missed the measured gap by 0.2 eV on average."}, "notes": ["HSE06's band edges were sought on its k-mesh, at points where the ground state's bands lie at or near their edges, and where its own levels pointed to a narrower gap. So a place that symmetry doesn't fix is usually taken from those bands, and is only rough.", "Coordinates of k are in the reciprocal axes of the conventional cell."], "structure": {"cell": {"a": 4.599, "b": 20.322, "c": 17.131}, "sites": [["Li", "4c", 0, 0.0639, 0.25], ["Li", "4c", 0, 0.3505, 0.25], ["Ba", "8f", 0, 0.3268, 0.5696], ["Ba", "8f", 0, 0.4836, 0.1217], ["Cd", "4c", 0, 0.2041, 0.25], ["Cd", "8f", 0, 0.1488, 0.6235], ["As", "4c", 0, 0.6201, 0.25], ["As", "4c", 0, 0.9319, 0.25], ["As", "8f", 0, 0.0606, 0.0129], ["As", "8f", 0, 0.2809, 0.1177]], "relaxed_in": "r²SCAN+rVV10", "starting_structure": "a calculated one from the Materials Project"}, "values": {"band_gap_eV": 0.97, "gap_type": "indirect", "valence_top_at": "zone-boundary point k = (0, 1, 0)", "conduction_bottom_at": "near k = (0, 0.57, 0)", "least_direct_gap_eV": 1.03, "least_direct_gap_at": "near k = (0, 1, 0.33)", "band_gap_with_spin_orbit_eV": 0.94}, "ground_state": {"method": "r²SCAN+rVV10", "program": "dft", "energy_above_hull_meV_per_atom": 0, "band_gap_eV": 0.66, "magnetic_order": "none"}, "notes_on_the_results": {"notes": ["At their nearest, the two edges' k-points lie 0.13 Å⁻¹ apart.", "The gap with spin–orbit coupling is HSE06's, less the 0.03 eV that the coupling takes from the gap in r²SCAN on this structure."]}, "run_times": {"this_property": ["HSE06 single point with band energies (30 atoms, 12 k-points, bands at 4 k-points): 47 s on 32 vCPUs (AMD EPYC).", "r²SCAN single point (30 atoms, 20 k-points): 35 s on 4 vCPUs (AMD EPYC).", "r²SCAN single point (30 atoms, 81 k-points): 26 s on 16 vCPUs (AMD EPYC).", "r²SCAN single point with band energies, 4 runs (30 atoms, 40 k-points): from 20 s (bands at 15 k-points) to 42 s (bands at 45 k-points) on 16 vCPUs (AMD EPYC), summing to 1.7 min.", "r²SCAN+SOC single point with band energies (30 atoms, 20 k-points, with a search for the band edges over many further k-points): 84 s on 16 vCPUs (AMD EPYC).", "Together these used 84 vCPU-minutes.", "Of these, the runs added for a study of the band edges with spin–orbit coupling (methods run: r²SCAN, r²SCAN+SOC) used 59 vCPU-minutes.", "A calculation may also rest on runs that weren't added for it."]}}